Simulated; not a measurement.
{"formula": "Ce(HPO3)2", "space_group": "P-3m1", "property": "dielectric response", "method": {"name": "r²SCAN perturbation theory for the field, and r²SCAN+rVV10 finite displacements for the vibrations, at 0 K", "program": "dft", "known_error": "In our tests against measurements, in r²SCAN, electronic permittivities under 5, in transition metals' compounds, were typically 10% off (4 crystals), but no tested crystal was molecular or hydrogen-bonded."}, "notes": ["The indices and the reflectance, at normal incidence, hold well below the gap and above the vibrations, and the polarisability is by Clausius and Mossotti's relation. A single permittivity is a mean over directions, and the single index and the reflectance follow from the mean electronic permittivity. The principal indices are listed lowest first, and the birefringence is their spread.", "Tensors have x along a and y in the plane of a and b, and a Born tensor is that of the atom at its site's listed position, with a row for each direction of the field.", "The listed frequencies are harmonic, at Γ and transverse, with each degenerate set given once, and a negative one is imaginary. Stability away from Γ wasn't calculated.", "The remaining notes are on the crystal's structure and ground state.", "The gap in r²SCAN+rVV10 is typically 20 to 30% too narrow, by our tests."], "values": {"static_permittivity": null, "electronic_permittivity": 3.58, "ionic_permittivity": null, "refractive_index": 1.89, "principal_refractive_indices": [1.722, 1.971, 1.971], "birefringence": 0.249, "reflectance_below_the_gap": 0.095, "electronic_polarisability_Å3_per_formula_unit": 16.4, "static_permittivity_tensor": null, "electronic_permittivity_tensor": [[3.89, 0, 0], [0, 3.89, 0], [0, 0, 2.97]], "born_charges_e": [{"site": "Ce", "mean": 5.59, "tensor": [[6.2, 0, 0], [0, 6.2, 0], [0, 0, 4.38]]}, {"site": "H", "mean": -0.32, "tensor": [[-0.35, 0, 0], [0, -0.35, 0], [0, 0, -0.27]]}, {"site": "P", "mean": 4.06, "tensor": [[4.91, 0, 0], [0, 4.91, 0], [0, 0, 2.35]]}, {"site": "O", "mean": -2.18, "tensor": [[-3.26, 1.21, 1.21], [1.21, -1.85, -0.7], [0.76, -0.44, -1.42]]}], "infrared_active_frequencies_cm-1": [158, 230, 255, 428, 504, 979, 1015, 1035, 2490], "permittivity_that_each_adds": null, "other_optical_frequencies_cm-1": [-54, 50, 125, 229, 232, 446, 525, 967, 1031, 1064, 2491], "highest_polar_longitudinal_frequency_cm-1": 2495}, "structure": {"cell": {"a": 5.748, "c": 5.186}, "sites": [["Ce", "1a", 0, 0, 0], ["H", "2d", "1/3", "2/3", 0.4056], ["P", "2d", "1/3", "2/3", 0.6755], ["O", "6i", 0.1867, 0.8133, 0.7616]], "relaxed_in": "r²SCAN+rVV10", "starting_structure": "a measured one from the Crystallography Open Database"}, "ground_state": {"method": "r²SCAN+rVV10", "program": "dft", "energy_above_hull_meV_per_atom": 120, "magnetic_order": "none"}, "notes_on_the_results": {"notes": ["The static permittivity is too unsure to count as a result. A vibration at Γ is imaginary, at 54i cm⁻¹, so in r²SCAN+rVV10 the crystal would distort, unless zero-point motion or heat holds it. The ions' response holds only at a minimum. Moving the atoms along the vibration at 54i cm⁻¹ would lower the space group to P-3. As calculated, the static permittivity would be 10.8 in the plane of a and b and 5.49 along c, with a mean of 9.02.", "The lowest optical vibration's kinetic energy is 100% O, and the highest one's 97% H.", "The structure's symmetry forbids piezoelectricity.", "The remaining notes are on the crystal's structure and ground state.", "Its volume ends 6% smaller and its cell's c ends 8% shorter than in the measured structure from which it began. The calculation leaves out thermal and zero-point expansion."]}, "run_times": {"this_property": ["r²SCAN+rVV10 finite-difference Γ-point phonons with their ground state (11 atoms, 150 k-points): 1.8 min on 16 vCPUs (AMD EPYC).", "r²SCAN DFPT permittivity and Born charges with their ground state (11 atoms, 150 k-points, 6×6×6 k-mesh for the field's response in a reduced basis, 800-point k-mesh for the sum of the electric susceptibility): 69 s on 16 vCPUs (AMD EPYC).", "Together these used 47 vCPU-minutes."]}}